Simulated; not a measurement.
{"formula": "TlRa2Cu2CmO7", "space_group": "Pmm2", "property": "orbital make-up of the electronic states", "method": {"name": "r²SCAN+U (U = 3 eV on Cu), with Löwdin's projections of the states", "program": "our DFT code", "known_error": "In our tests on eleven compounds of Cr to Ni, VASP's U, which acts on other orbitals than our DFT code's, gave the d states 1 to 9 points more of the valence edge, in one made the lowest empty state another band's, and moved the d states' centre up by up to 0.4 eV and the anion's p down by up to 0.6 in the five where those were compared, while another choice of orbitals often changes a share by 10 to 60% of itself."}, "notes": ["Our DFT code projects the states on free atoms' orbitals, made orthogonal by Löwdin's method, and our own script averages over energy, so counts and shares are approximate.", "A shell's centre is the mean energy of the middle 80% of its filled states, over all its element's atoms, and its marks are the means around their 10% and 90% points. Its count includes its share of the bonds, so a formally empty shell has one too.", "What a shell has below the lowest energy that is counted, as in the 2s bands of N, O and F, is left out, so its count can be short.", "Energies are from the valence-band top, and states are counted down to −12 eV, or −17 for Tl 6s. A shell may have gaps between its marks, so its centre is a mean and needn't be a level. Weight in a distant band can pull a mark far out, and the centre too.", "The U lowers the filled states of the shell that it acts on and raises the empty ones, so these figures depend on its size.", "In reality the 5f states of Cm are much changed by spin–orbit coupling and by correlation, which are left out, so their figures are only a rough guide.", "The shares of the highest filled and the lowest empty state are means over any states that are degenerate with them. Those within 0.3 eV can differ, since a flatter band nearby can outweigh that state.", "The rest of the states lies in shells that aren't named, such as most elements' outer s, or in no orbital, as between the atoms. Most metals' empty p shells aren't projected on, so their neighbours' counts and shares take in part of that weight.", "The empty d shell of Ra is projected on for the shares, and not for the counts.", "The d shells of Ra and Cm are wide enough to take in part of the neighbours' states, so their weight in the filled states can be too high.", "These states are calculated without spin–orbit coupling, which would split Tl 6p.", "The remaining notes are on the crystal's structure and ground state.", "Nearly all the compounds of Cm and Ra from which the hull is built are copies of like elements' compounds, so a missing competing phase is likelier than usual.", "In our tests on ten oxides and oxychlorides of divalent Cu, the gap in r²SCAN with a U missed measured ones by 0.4 eV on average, and was from 1.0 too narrow to 0.4 too wide.", "With spin–orbit coupling a gap in r²SCAN+U is usually too narrow, so it needn't be nearer the real one than the gap without.", "r²SCAN+U can choose the wrong magnetic order, or give one to a crystal that really has none.", "Where Cu is beyond divalent, the gap and the moments can be false: r²SCAN with a U gave both to LaCuO₃, whose films are paramagnetic metals (Wang et al., arXiv:2504.07369, 2025)."], "caution": "The crystal's structure or ground state is in some doubt; see the notes after the results.", "structure": {"cell": {"a": 3.912, "b": 13.005, "c": 3.942}, "sites": [["Tl", "1a", 0, 0, 0], ["Ra", "2h", 0.5, 0.2055, 0.4357], ["Cu", "2g", 0, 0.3727, 0.9362], ["Cm", "1d", 0.5, 0.5, 0.4365], ["O", "1c", 0.5, 0, 0.3158], ["O", "2g", 0, 0.1602, 0.9196], ["O", "2g", 0, 0.3848, 0.4361], ["O", "2h", 0.5, 0.3854, 0.9372]], "relaxed_in": "r²SCAN+U (U = 3 eV on Cu)", "starting_structure": "a guess, made by putting other elements into another crystal's structure, with its cell estimated from like compounds, by learned potentials and a fit to DFT's volumes"}, "values": {"filled_shells": {"Tl 6s": {"electrons_per_atom": 0.9, "centre_eV": -5.54, "lower_mark_eV": -6.1, "upper_mark_eV": -4.7}, "Tl 6p": {"electrons_per_atom": 0.8, "centre_eV": -2.78, "lower_mark_eV": -7.1, "upper_mark_eV": -1.7}, "Cu 3d": {"electrons_per_atom": 9.3, "centre_eV": -4.52, "lower_mark_eV": -6.1, "upper_mark_eV": -2.4}, "Cm 6d": {"electrons_per_atom": 1.2, "centre_eV": -3.9, "lower_mark_eV": -6.5, "upper_mark_eV": -2.1}, "Cm 5f": {"electrons_per_atom": 7.1, "centre_eV": -1.3, "lower_mark_eV": -2.6, "upper_mark_eV": -0.6}, "O 2p": {"electrons_per_atom": 5.1, "centre_eV": -2.63, "lower_mark_eV": -5.8, "upper_mark_eV": -1.0}}, "shares_within_0.3_eV_of_the_valence_band_top_percent": {"Cm 5f": 55, "O 2p": 39, "Cu 3d": 2, "Ra 6d": 1, "the rest": 2}, "shares_within_0.3_eV_of_the_conduction_band_bottom_percent": {"Cu 3d": 64, "O 2p": 19, "Cm 5f": 2, "Cm 6d": 1, "the rest": 14}, "shares_of_the_highest_filled_state_percent": {"Cm 5f": 52, "O 2p": 46, "Ra 6d": 1, "the rest": 1}, "shares_of_the_lowest_empty_state_percent": {"Cu 3d": 66, "O 2p": 15, "Cm 5f": 3, "Cm 6d": 1, "the rest": 16}}, "ground_state": {"method": "r²SCAN+U", "program": "our DFT code", "energy_above_hull_meV_per_atom": 3, "magnetic_order": "antiferromagnetic"}, "notes_on_the_results": {"notes": ["The remaining notes are on the crystal's structure and ground state.", "The electrons with a U may settle in several states, and this is the lowest that a search found in this cell."]}, "run_times": {"this_property": ["Our DFT code, r²SCAN+U single point with density of states, 2 runs (26 atoms, 108 k-points, 500-point k-mesh for the density of states, spin-polarised): 14 to 24 min each on 16 vCPUs (Intel Xeon).", "Of these, the runs added for the analysis of the shells (methods run: r²SCAN+U) used 3.8 vCPU-hours.", "Of these, the runs added for the analysis of the band edges (methods run: r²SCAN+U) used 6.4 vCPU-hours.", "A calculation may also rest on runs that weren't added for it."]}}